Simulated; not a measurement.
{"formula": "VRhSi", "space_group": "Pnma", "property": "relaxed structure and formation energy", "method": {"name": "r²SCAN", "program": "dft", "known_error": "On magnetic metals in our tests, it missed measured formation enthalpies by 0.08 eV per atom and volumes by 2% on average. Its competing phases and elements may have used one too. Put on one zero, their energies agreed within 0.13 meV per atom in nine of ten, but about one magnetic run in fifty ended in another state."}, "notes": ["A learned potential took the relaxation's first steps, and DFT finished it. No distortion of lower symmetry was looked for, except any that an order of spins or orbitals brings, so the crystal may be unstable against one.", "The hull is built from a list of measured and predicted phases of these elements, in the same method. Most of those were relaxed by a learned potential and then loosely by DFT, which in a few left the potential's cell as it was.", "In our tests the cohesive energies of 22 transition metals missed by 0.4 eV per atom on average, and a compound carries its elements' errors in proportion.", "The states at the Fermi level are averaged over about 0.1 eV.", "The formation energy is relative to bcc V, fcc Rh and diamond Si.", "r²SCAN can give a metal moments that are too large, or that the real one lacks, and can choose the wrong order.", "r²SCAN's large moments on V made several metals' volumes over 5% too large in our tests."], "values": {"formation_energy_eV_per_atom": -0.763, "energy_above_hull_meV_per_atom": 0, "cohesive_energy_eV_per_atom": 5.69, "band_gap_eV": 0.0, "states_at_fermi_level_per_eV_per_atom": 0.72, "unenhanced_sommerfeld_coefficient_mJ_per_K2_per_mol_of_atoms": 1.69, "density_g_per_cm3": 7.32, "volume_Å3_per_atom": 13.75, "magnetic_order": "antiferromagnetic", "kind_of_order_is_decided_in_this_method": true, "net_moment_μB_per_formula_unit": 0.0, "dimensions_of_bonding": 3, "is_polar": false, "nearest_neighbours_Å": {"Rh–Si": 2.36, "V–Si": 2.59}, "neighbours": {"V": "5 Si (1 at 2.59, 2 at 2.64 and 2 at 2.70 Å), 6 Rh (1 at 2.76, 3 at 2.85 and 2 at 2.87 Å) and 4 V (2 at 3.15 and 2 at 3.29 Å)", "Rh": "4 Si (1 at 2.36, 2 at 2.37 and 1 at 2.40 Å), 6 V (1 at 2.76, 3 at 2.85 and 2 at 2.87 Å) and 2 Rh at 2.80 Å [distorted cuboctahedron]", "Si": "4 Rh (1 at 2.36, 2 at 2.37 and 1 at 2.40 Å) and 5 V (1 at 2.59, 2 at 2.64 and 2 at 2.70 Å)"}, "shortest_distances_of_other_pairs_Å": {"Si–Si": 3.54}, "lowest_mixture_of_other_formulas": [{"formula": "Rh3Si2", "space_group": "P-3m1", "share_of_atoms": 0.467, "formation_energy_eV_per_atom": -0.858, "structure_is_from": "the Materials Project"}, {"formula": "V5RhSi2", "space_group": "P-4m2", "share_of_atoms": 0.427, "formation_energy_eV_per_atom": -0.614, "structure_is_by_analogy": true}, {"formula": "V5Si3", "space_group": "I4/mcm", "share_of_atoms": 0.107, "formation_energy_eV_per_atom": -0.622, "structure_is_from": "the Materials Project"}], "energy_above_that_mixture_meV_per_atom": -34}, "structure": {"cell": {"a": 6.027, "b": 3.86, "c": 7.093}, "sites": [["V", "4c", 0.026, 0.25, 0.1862], ["Rh", "4c", 0.1531, 0.25, 0.5604], ["Si", "4c", 0.2613, 0.25, 0.8804]], "relaxed_in": "r²SCAN", "before_relaxation": {"source": "a calculated one from the Open Quantum Materials Database", "space_group": "Pnma", "cell": {"a": 6.161, "b": 3.708, "c": 7.169}, "sites": [["V", "4c", 0.0273, 0.25, 0.1744], ["Rh", "4c", 0.149, 0.25, 0.5634], ["Si", "4c", 0.2598, 0.25, 0.876]]}}, "notes_on_the_results": {"notes": ["Learned potentials relaxed some other structures of this formula and put them higher, and DFT didn't calculate them. The nearest is in space group F-43m, and is estimated to lie about 125 meV per atom higher.", "The relaxed crystal is itself among the listed phases, one built by analogy."]}, "run_times": {"relaxation_and_ground_state": ["The learned potential PET-OMat, first guess at the structure, which DFT may not use (12 atoms): 13 s on 4 vCPUs (AMD EPYC).", "r²SCAN single point, 2 runs (12 atoms): 11 s (280 k-points, light settings) and 17 s (60 k-points, spin-polarised) on 4 vCPUs (AMD EPYC).", "r²SCAN single point, 19 runs (spin-polarised): from 6 s (12 atoms, 378 k-points, light settings) to 35 s (24 atoms, 160 k-points, light settings) on 16 vCPUs (AMD EPYC), summing to 5.6 min.", "r²SCAN relaxation, 3 runs (spin-polarised, 6 steps): from 20 s (12 atoms, 240 k-points) to 40 s (24 atoms, 108 k-points) on 16 vCPUs (AMD EPYC), summing to 87 s.", "r²SCAN single point with band energies (12 atoms, 540 k-points, bands at 246 k-points, spin-polarised): 54 s on 16 vCPUs (AMD EPYC).", "Together these used 2.2 vCPU-hours."]}}